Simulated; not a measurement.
{"formula": "Fe3(O2)4(PO4)2", "space_group": "C2/m", "property": "band gap", "method": {"name": "HSE06, without phonons or spin–orbit coupling", "program": "dft", "known_error": "In our tests HSE06 left no gap in two magnets that are measured to have one of about 1 eV or more."}, "notes": ["The calculation keeps the crystal's symmetry, so it could miss a gap that needs orbitals or charges to order, or atoms to pair.", "The remaining notes are on the crystal's structure and ground state.", "The crystal's O₂ or O₃ groups have unpaired electrons, which r²SCAN+U spreads into a band. The superoxides of K, Rb and Cs are really insulators (Kováčik et al., 2012, arXiv:1206.1423), and this crystal may well be one too.", "r²SCAN+U can choose the wrong magnetic order, or give one to a crystal that really has none."], "caution": "The crystal's structure or ground state is in some doubt; see the notes after the results.", "structure": {"cell": {"a": 10.104, "b": 11.221, "c": 4.582, "beta": 105.29}, "sites": [["Fe", "2a", 0, 0, 0], ["Fe", "4g", 0, 0.3686, 0], ["P", "4i", 0.3216, 0, 0.4234], ["O", "4i", 0.1667, 0, 0.3057], ["O", "4i", 0.387, 0, 0.146], ["O", "8j", 0.0811, 0.137, 0.7812], ["O", "8j", 0.1209, 0.2338, 0.913], ["O", "8j", 0.13, 0.3864, 0.392]], "relaxed_in": "r²SCAN+U (U = 2.5 eV on Fe)", "starting_structure": "a calculated one from the Alexandria database"}, "values": {"band_gap_eV": 0.0, "sizes_of_the_largest_moments_within_atomic_spheres_μB": {"Fe": 3.94, "O": 0.41}}, "ground_state": {"method": "r²SCAN+U", "program": "dft", "energy_above_hull_meV_per_atom": 171, "band_gap_eV": 0.0, "magnetic_order": "antiferromagnetic"}, "notes_on_the_results": {"notes": ["The bands touch, cross or nearly do, so any gap is under 0.05 eV.", "The band edges aren't followed once the gap has closed, so how far the bands overlap or have crossed is unknown.", "The remaining notes are on the crystal's structure and ground state.", "The crystal holds O₂ or O₃ units that are hardly reduced. They gain from oxygen's fitted energy without having reacted, so it looks more stable than it is."]}, "run_times": {"this_property": ["HSE06 single point with band energies, 3 runs (42 atoms, 45 k-points, spin-polarised): from 97 s (bands at 9 k-points) to 2.0 min (bands at 7 k-points) on 32 vCPUs (AMD EPYC), summing to 5.5 min.", "PBEsol+U single point, 2 runs (42 atoms, 9 k-points, spin-polarised): 17 to 23 s each on 4 vCPUs (Intel Xeon).", "PBEsol+U search for the lowest filling of the orbitals (42 atoms, 9 k-points, spin-polarised, light settings): 3.8 min on 4 vCPUs (Intel Xeon).", "Together these used 3.2 vCPU-hours."]}}